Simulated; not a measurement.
{"formula": "BaBi(CO3)2", "space_group": "C2/c", "property": "magnetic ground state among collinear orders", "method": {"name": "r²SCAN", "program": "dft", "known_error": "On oxides and halides that come out as metals without a U in our tests, it told rightly whether a magnet has a net moment or is an antiferromagnet in 25 of 44, and gave moments to 32 of 38 that have no magnetic order. Its competing phases and elements may have used any of our builds. Put on one zero, their energies agreed within 0.13 meV per atom in nine of ten, but about one magnetic run in fifty ended in another state."}, "notes": ["The values leave out spin–orbit coupling."], "caution": "Some of these results are doubtful; see the notes after them.", "structure": {"cell": {"a": 9.725, "b": 9.336, "c": 6.893, "beta": 106.01}, "sites": [["Ba", "4e", 0, 0.0809, 0.25], ["Bi", "4e", 0, 0.5268, 0.25], ["C", "8f", 0.2326, 0.1205, 0.6646], ["O", "8f", 0.1171, 0.1882, 0.6443], ["O", "8f", 0.142, 0.3263, 0.2513], ["O", "8f", 0.23, 0.0109, 0.0997]], "relaxed_in": "r²SCAN", "starting_structure": "a calculated one from the Alexandria database"}, "values": {"magnetic_order": "none", "kind_of_order_is_decided_in_this_method": true, "net_moment_μB_per_formula_unit": 0.0}, "ground_state": {"method": "r²SCAN", "program": "dft", "energy_above_hull_meV_per_atom": 91}, "notes_on_the_results": {"notes": ["No moments survive from a start with parallel spins.", "The ground state's bands, in r²SCAN, touch or overlap only slightly, and that functional can close a real gap."]}}